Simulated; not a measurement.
{"formula": "KAu(SeO4)2", "space_group": "C2/m", "property": "refractive index and optical absorption", "method": {"name": "r²SCAN by independent particles, moved to HSE06's gap, without excitons, local fields, phonons or spin–orbit coupling", "program": "dft", "known_error": "In our tests on 54 crystals with direct gaps over 1.2 eV, it missed the refractive index measured below the gap by 3% on average, while Abbe numbers were about a quarter too high, and absorption near the edge was often only half the measured."}, "notes": ["Local fields, which are strong in a molecule or a molecular ion, would lower the index most along its bonds, and can halve the birefringence. If p, d or f levels of Au form a band edge, spin–orbit coupling mixes them, which can brighten a weak or forbidden transition, though not one that parity forbids, and can shrink the spread between polarisations.", "If this gap lies between the filled and the empty d levels of Au, excitations within that shell can absorb light far below it.", "The onsets share the error of HSE06's gap. In our one test on a compound with trivalent Cu, Ag or Au, the mixed-valent AgO, HSE06's gap was a few tenths of an eV narrower than the measured one, though it often overstates other metals' gaps between d levels.", "Coordinates of k are in the reciprocal axes of the conventional cell.", "The remaining notes are on the crystal's structure and ground state.", "In our tests on compounds of Rh, Ir, Pd, Pt or Au with oxygen or a halogen, the gap in r²SCAN was typically 30 to 50% narrower than HSE06's, which may itself be too wide."], "caution": "Some of these results are doubtful; see the notes after them.", "values": {"refractive_index_at_long_wavelengths": 1.87, "electronic_permittivity": 3.51, "refractive_index_at_589_nm": 1.93, "refractive_index_at_589_nm_by_polarisation": {"at 27° from c": 1.75, "along b": 1.98, "at 54° from a": 2.04}, "birefringence_at_long_wavelengths": 0.244, "birefringence_at_589_nm": 0.289, "abbe_number": 20, "onset_of_direct_absorption_at_1_per_μm_eV": 3.72, "onset_above_band_gap_eV": 0.55, "onset_of_direct_absorption_at_10_per_μm_eV": 3.77, "direct_absorption_at_589_nm_per_μm": 0, "efficiency_of_an_ideal_solar_cell_0.5_μm_thick_by_direct_absorption_percent": 0.6}, "structure": {"cell": {"a": 10.766, "b": 5.249, "c": 7.172, "beta": 117.15}, "sites": [["K", "2a", 0, 0, 0], ["Au", "2d", 0, 0.5, 0.5], ["Se", "4i", 0.2009, 0, 0.6613], ["O", "4i", 0.1717, 0, 0.4201], ["O", "4i", 0.3601, 0, 0.8408], ["O", "8j", 0.1194, 0.2485, 0.7164]], "relaxed_in": "r²SCAN", "starting_structure": "a calculated one, made by putting other elements into a structure from the Materials Project or the Crystallography Open Database and relaxing it with the learned potential PET-OMat"}, "ground_state": {"method": "r²SCAN", "program": "dft", "energy_above_hull_meV_per_atom": 0, "magnetic_order": "none"}, "notes_on_the_results": {"notes": ["Every transition is moved up by 1.31 eV, which makes the least direct gap 3.19 eV, as in HSE06. That is also its band gap, to within 0.02 eV.", "The transition across r²SCAN's least direct gap, at a point near k = (0.01, 0.5, 0.49), is forbidden or nearly so: its Kane energy 2|p|²/m is under 0.01 eV. The first transition at that point whose mean Kane energy is 1 eV or more lies 2.59 eV higher.", "Direct absorption that is under 1 per μm, but can still matter in a thick piece, begins at the least direct gap of 3.19 eV.", "Some polarisation reaches 1 per μm at 3.71 eV, and at 4.17 eV all of them do, a spread of 0.46 eV. The first polarisation lies at 45° from a and the last at 10° from c, 82° apart.", "Up to 10 eV, the mean ε₂, smoothed by 0.1 eV, has peaks of 1.7 at 4.8 eV, 3.2 at 6.0 eV, 2.5 at 7.2 eV and 3.2 at 9.4 eV.", "Sunlight (AM1.5G) offers 1.1 mA/cm² above the band gap of 3.18 eV, of which a film 500 nm thick on a mirror, with no reflection at its front, absorbs 0.2. With only the radiative loss of a perfect absorber with that gap, a film's efficiency would be 0.6%.", "Spin–orbit coupling, which is left out, widens the least direct gap by 0.08 eV, and may move the onsets by as much.", "In hindsight, the test on AgO probably shows no error of HSE06's."]}, "run_times": {"this_property": ["HSE06 single point with band energies (12 atoms, 60 k-points, bands at 5 k-points): 29 s on 16 vCPUs (Intel Xeon).", "r²SCAN single point with independent-particle optics (12 atoms, 108 k-points, 93 bands, k·p interpolation between the k-points): 75 s on 4 vCPUs (Intel Xeon).", "r²SCAN single point with independent-particle optics (12 atoms, 108 k-points, 1 k-point for the optics, 18 empty bands): 20 s on 4 vCPUs (Intel Xeon).", "Together these used 14 vCPU-minutes."]}}